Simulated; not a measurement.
{"material": "amorphous Al₂O₃ on monolayer WS₂", "family": "amorphous insulators on monolayer channels", "design": {"channel": "WS2", "host": "Al", "guest": null, "share": 0.3, "nitrogen": 0}, "what": "one periodic stack of amorphous Al₂O₃ and monolayer WS₂, with two interfaces", "formula": "Al54W12H8O85S24", "method": "A stack is periodic, with one perfect trigonal prismatic sheet of 12 formula units between the two faces of a film of the insulator. The film was melted and quenched alone by the learned potential PET-MAD, with every mass set to 25 u, and four hydrogens on each face, which extra anions balance (two H₂O in an oxide). Restraints kept it within 21 Å, the anions apart, and each hydrogen on an anion near its face. That potential, with D3's dispersion, laid the sheet on the film and set the stack's height. Then r²SCAN+rVV10 relaxed its atoms for up to about eight steps at Γ, and r²SCAN at one other k-point lined up the sheet and the film's middle by the potentials at their atoms. The insulator's edges are medians over 6 cells of the glass alone, which PET-MAD quenched and r²SCAN relaxed. They are from PBE0 with 1/ε∞ of exact exchange, in one snapshot of PET-MAD's zero-point and 300 K vibrations. The sheet is cut from the 2H crystal, as r²SCAN+rVV10 relaxes that. Its edges are the free sheet's in HSE06, each moved as spin–orbit coupling moves r²SCAN's. The code is our DFT code, but for the crystal, the spin–orbit shifts and the glass's ε∞, which are VASP's.", "check_against_measurements": {"summary": "This method failed its check, against 20 barriers for holes by photoemission on MoS₂ and WS₂ of one or more layers. A change of insulator was 1.31 eV off (root mean square), where 0.5 was allowed and predicting no change gives 1.28. The values were 1.0 eV off, and the worst, one each of TiO₂ and ZnO, 2.5 eV. Three changes of channel on silica were 0.95 eV off, against 0.57. Six conduction edges by internal photoemission were from 0.4 eV too low to 1.4 eV too high. These figures are from before hydrogen was tethered to the anions in the melt. The channel's gap, which the barrier for electrons subtracts, is unchecked, as are the density, the permittivity and the bonds.", "properties": {}}, "caveats": ["The barriers rest on the dipoles of the film's faces, which the potential and the assumed amount of hydrogen set, and the standard errors leave that out. The potential feels no long-range field, and nothing keeps a film unpolarised. So a stack's barriers are for the film's middle, between faces whose own can differ by 2 eV. An insulator that is grown on a sheet may meet it quite differently, and its screening of the sheet's gap isn't included.", "A stack has a gap if r²SCAN gives it over 0.3 eV at its one k-point. The others are averaged in, and the mean is unsound if they are the majority.", "By our own rule, a cell is partly crystallised if its cations' strongest Bragg peak is over half a perfect crystal's. Glassy ones have 0.15 to 0.4 of it, and some lie between.", "The hybrid's gaps of these glasses can miss those of real films by about 2 eV either way. Silica's is 9.9 eV against a measured 8.9 (Afanas'ev and Stesmans, 2000).", "The quick quench leaves defects in some films, such as molecules of water, or silicon with under four anions."], "against_photoemission": "In this design's mean, the barrier for holes is 0.54 eV above one group's measured value.", "this_stack": {"electron_barrier_ev": 2.328, "hole_barrier_ev": 2.832, "r2scan_gap_at_one_k_point_ev": 2.408}, "mean_of_all_stacks": {"electron_barrier_ev": 1.828, "hole_barrier_ev": 3.332, "percent_with_a_gap": 100.0}, "partly_crystallised": false, "strongest_bragg_peak_of_the_cations": 0.314, "closest_pair_across_without_hydrogen": {"atoms": "S–O", "angstrom": 2.74}, "hydrogens_on_no_anion": 0, "quench_ps": 14.7, "structure_from_learned_potential": {"lattice_angstrom": [[10.97, 0.0, 0.0], [-5.485, 9.5, 0.0], [0.0, 0.0, 26.43]], "sites_fractional": [["W", 0.1554, 0.6383, 0.0593], ["S", 0.8208, 0.3046, 0.0006], ["S", 0.8218, 0.3045, 0.1193], ["W", 0.3213, 0.9721, 0.0597], ["S", 0.9866, 0.6373, 0.0017], ["S", 0.9873, 0.6374, 0.1175], ["W", 0.155, 0.139, 0.0604], ["S", 0.8221, 0.8054, 0.0009], ["S", 0.8224, 0.806, 0.1194], ["W", 0.3221, 0.4714, 0.0596], ["S", 0.9885, 0.1373, 0.0006], ["S", 0.9881, 0.1385, 0.1192], ["W", 0.488, 0.8052, 0.06], ["S", 0.1553, 0.4715, 0.0002], ["S", 0.1541, 0.4706, 0.1178], ["W", 0.4887, 0.3059, 0.0599], ["S", 0.1549, 0.9736, 0.0015], ["S", 0.1556, 0.9724, 0.1191], ["W", 0.6552, 0.6388, 0.0602], ["S", 0.3213, 0.3043, 0.0006], ["S", 0.3222, 0.3057, 0.119], ["W", 0.8212, 0.9716, 0.0601], ["S", 0.4887, 0.639, 0.0008], ["S", 0.4873, 0.6383, 0.1191], ["W", 0.6548, 0.1386, 0.06], ["S", 0.3213, 0.8056, 0.0007], ["S", 0.3207, 0.8054, 0.1185], ["W", 0.8192, 0.4694, 0.0601], ["S", 0.4879, 0.1386, 0.0007], ["S", 0.4875, 0.1386, 0.119], ["W", 0.9882, 0.8063, 0.0599], ["S", 0.655, 0.4726, 0.0008], ["S", 0.6544, 0.4721, 0.1195], ["W", 0.9872, 0.3037, 0.0594], ["S", 0.6546, 0.9717, 0.0008], ["S", 0.6545, 0.9721, 0.1192], ["Al", 0.1784, 0.4648, 0.6329], ["O", 0.9922, 0.3653, 0.642], ["O", 0.6879, 0.496, 0.3339], ["Al", 0.8187, 0.6528, 0.5779], ["Al", 0.0787, 0.8703, 0.2563], ["O", 0.0321, 0.5501, 0.7241], ["O", 0.527, 0.282, 0.7689], ["O", 0.1817, 0.8394, 0.5511], ["O", 0.4246, 0.8258, 0.5999], ["Al", 0.8947, 0.7319, 0.7777], ["O", 0.328, 0.4049, 0.3974], ["O", 0.7335, 0.3636, 0.7049], ["O", 0.9111, 0.3474, 0.5368], ["Al", 0.274, 0.113, 0.3349], ["O", 0.626, 0.0987, 0.55], ["Al", 0.6053, 0.8644, 0.4357], ["Al", 0.9428, 0.4539, 0.5915], ["O", 0.7118, 0.1095, 0.6997], ["O", 0.0562, 0.9969, 0.227], ["Al", 0.2126, 0.5853, 0.2958], ["Al", 0.3581, 0.5584, 0.3692], ["O", 0.4364, 0.9537, 0.3756], ["O", 0.1468, 0.7918, 0.6436], ["O", 0.1957, 0.5596, 0.367], ["Al", 0.5903, 0.4644, 0.4949], ["O", 0.3951, 0.3421, 0.5125], ["O", 0.3354, 0.5195, 0.3011], ["O", 0.6591, 0.8493, 0.5688], ["O", 0.4863, 0.393, 0.2513], ["O", 0.2581, 0.2743, 0.7085], ["O", 0.9379, 0.7425, 0.7124], ["Al", 0.0441, 0.4156, 0.4911], ["Al", 0.3276, 0.4239, 0.5529], ["O", 0.0926, 0.5956, 0.4727], ["O", 0.203, 0.4108, 0.5031], ["O", 0.3432, 0.7703, 0.3056], ["Al", 0.7426, 0.6834, 0.6918], ["O", 0.7544, 0.3666, 0.605], ["Al", 0.8017, 0.9031, 0.6114], ["O", 0.8036, 0.5414, 0.787], ["Al", 0.8, 0.0573, 0.3061], ["Al", 0.842, 0.8357, 0.323], ["O", 0.9847, 0.2282, 0.7275], ["O", 0.2681, 0.401, 0.879], ["O", 0.1678, 0.079, 0.8797], ["O", 0.711, 0.0356, 0.4126], ["Al", 0.336, 0.412, 0.4609], ["Al", 0.0688, 0.8711, 0.4067], ["O", 0.9068, 0.5258, 0.3731], ["Al", 0.2754, 0.8554, 0.3452], ["O", 0.3269, 0.6068, 0.667], ["Al", 0.3677, 0.4953, 0.8224], ["O", 0.2312, 0.615, 0.2243], ["O", 0.8742, 0.2281, 0.3398], ["Al", 0.875, 0.162, 0.784], ["O", 0.0284, 0.8257, 0.8167], ["Al", 0.0562, 0.7094, 0.5085], ["O", 0.1996, 0.0384, 0.3928], ["O", 0.7604, 0.3722, 0.2746], ["O", 0.5063, 0.8247, 0.4934], ["Al", 0.6394, 0.2084, 0.7419], ["Al", 0.108, 0.9058, 0.6025], ["O", 0.1937, 0.0739, 0.6201], ["O", 0.2605, 0.0416, 0.7478], ["Al", 0.8737, 0.5529, 0.3074], ["O", 0.4633, 0.6923, 0.8408], ["O", 0.668, 0.7774, 0.6574], ["O", 0.5056, 0.7726, 0.7437], ["O", 0.3098, 0.9311, 0.8373], ["O", 0.2428, 0.3548, 0.6108], ["Al", 0.8944, 0.3223, 0.2826], ["O", 0.6245, 0.0421, 0.3091], ["O", 0.257, 0.7801, 0.738], ["O", 0.147, 0.5701, 0.5891], ["O", 0.4686, 0.2001, 0.3261], ["O", 0.9868, 0.7885, 0.4677], ["Al", 0.1696, 0.2183, 0.8536], ["O", 0.4938, 0.5675, 0.4732], ["Al", 0.5889, 0.358, 0.2901], ["O", 0.496, 0.7392, 0.385], ["O", 0.9432, 0.0185, 0.3118], ["O", 0.5443, 0.5501, 0.807], ["O", 0.2189, 0.2116, 0.3003], ["O", 0.8015, 0.2776, 0.783], ["Al", 0.56, 0.1199, 0.3545], ["Al", 0.4971, 0.7142, 0.6225], ["Al", 0.1564, 0.308, 0.7551], ["O", 0.1359, 0.7598, 0.3876], ["Al", 0.0874, 0.722, 0.7043], ["Al", 0.6057, 0.7393, 0.7915], ["O", 0.6808, 0.2629, 0.3934], ["O", 0.9673, 0.3555, 0.4321], ["Al", 0.586, 0.7094, 0.5165], ["Al", 0.5523, 0.9256, 0.5491], ["Al", 0.3191, 0.656, 0.731], ["O", 0.6058, 0.5166, 0.7098], ["Al", 0.6522, 0.4056, 0.6528], ["O", 0.0368, 0.2196, 0.8166], ["O", 0.1207, 0.809, 0.9163], ["O", 0.1218, 0.7655, 0.218], ["O", 0.7194, 0.8128, 0.4651], ["O", 0.7555, 0.76, 0.7604], ["Al", 0.0542, 0.1339, 0.26], ["O", 0.6885, 0.8551, 0.3122], ["Al", 0.8701, 0.4468, 0.7508], ["Al", 0.7132, 0.2756, 0.5446], ["O", 0.7568, 0.5904, 0.6372], ["Al", 0.8196, 0.2172, 0.4028], ["O", 0.9161, 0.7356, 0.2898], ["Al", 0.3277, 0.3735, 0.2688], ["O", 0.6536, 0.3513, 0.5032], ["Al", 0.2952, 0.2386, 0.644], ["Al", 0.6183, 0.9591, 0.7386], ["O", 0.9201, 0.8388, 0.5929], ["Al", 0.8081, 0.7302, 0.4438], ["O", 0.4731, 0.2941, 0.6446], ["O", 0.0221, 0.508, 0.2863], ["Al", 0.8863, 0.1929, 0.6696], ["Al", 0.0669, 0.568, 0.4038], ["O", 0.7069, 0.5454, 0.4382], ["O", 0.2161, 0.9434, 0.3031], ["O", 0.8876, 0.0688, 0.6323], ["O", 0.5124, 0.0301, 0.7591], ["Al", 0.7285, 0.4441, 0.3926], ["O", 0.9054, 0.1799, 0.2523], ["O", 0.9398, 0.6051, 0.5577], ["O", 0.6931, 0.6236, 0.5331], ["O", 0.4506, 0.5969, 0.5714], ["Al", 0.3476, 0.2194, 0.7519], ["O", 0.2606, 0.5014, 0.7699], ["Al", 0.5245, 0.8585, 0.3319], ["Al", 0.142, 0.9144, 0.8648], ["Al", 0.621, 0.4698, 0.7703], ["O", 0.18, 0.3095, 0.2258], ["Al", 0.33, 0.9446, 0.7693], ["O", 0.7348, 0.9833, 0.7883], ["O", 0.8898, 0.811, 0.3849], ["O", 0.2925, 0.2997, 0.8015], ["Al", 0.2406, 0.7561, 0.596], ["H", 0.1556, 0.355, 0.1999], ["H", 0.1884, 0.6816, 0.2195], ["H", 0.0595, 0.7233, 0.1894], ["H", 0.327, 0.6676, 0.2124], ["H", 0.4218, 0.7494, 0.8486], ["H", 0.3922, 0.9882, 0.8574], ["H", 0.0778, 0.71, 0.9096], ["H", 0.256, 0.4372, 0.9107]]}, "structure_after_r2scan": {"lattice_angstrom": [[10.97, 0.0, 0.0], [-5.485, 9.5, 0.0], [0.0, 0.0, 26.43]], "sites_fractional": [["W", 0.1316, 0.6079, 0.0574], ["S", 0.7971, 0.2736, 0.9983], ["S", 0.7971, 0.2732, 0.1174], ["W", 0.2971, 0.9411, 0.0576], ["S", 0.9633, 0.607, 0.9989], ["S", 0.9638, 0.6065, 0.1164], ["W", 0.1312, 0.1081, 0.0587], ["S", 0.7982, 0.7744, 0.9986], ["S", 0.7982, 0.7744, 0.1175], ["W", 0.2982, 0.4404, 0.0581], ["S", 0.9649, 0.1071, 0.9986], ["S", 0.9638, 0.1077, 0.1178], ["W", 0.4644, 0.774, 0.0576], ["S", 0.1314, 0.4403, 0.9984], ["S", 0.1302, 0.4402, 0.1166], ["W", 0.4645, 0.2743, 0.0579], ["S", 0.1309, 0.9437, 0.9993], ["S", 0.1318, 0.9416, 0.1175], ["W", 0.6315, 0.6075, 0.058], ["S", 0.2973, 0.2735, 0.9988], ["S", 0.2991, 0.2745, 0.1177], ["W", 0.798, 0.9408, 0.0581], ["S", 0.4646, 0.607, 0.9985], ["S", 0.4646, 0.6076, 0.1174], ["W", 0.6309, 0.1071, 0.0578], ["S", 0.2981, 0.7746, 0.9981], ["S", 0.2982, 0.775, 0.1166], ["W", 0.7965, 0.4395, 0.0579], ["S", 0.4642, 0.1076, 0.9983], ["S", 0.4641, 0.1073, 0.1172], ["W", 0.9652, 0.7754, 0.0579], ["S", 0.6309, 0.4408, 0.9985], ["S", 0.6309, 0.4405, 0.1175], ["W", 0.9634, 0.2731, 0.0577], ["S", 0.6314, 0.9406, 0.9984], ["S", 0.6308, 0.9405, 0.1172], ["Al", 0.1854, 0.474, 0.6344], ["O", 0.9993, 0.3736, 0.643], ["O", 0.6922, 0.5019, 0.3341], ["Al", 0.8249, 0.6614, 0.5783], ["Al", 0.0825, 0.8747, 0.2554], ["O", 0.041, 0.5611, 0.7245], ["O", 0.5362, 0.2932, 0.7704], ["O", 0.1875, 0.8476, 0.5514], ["O", 0.4321, 0.8342, 0.6003], ["Al", 0.9032, 0.7431, 0.7768], ["O", 0.3367, 0.4118, 0.398], ["O", 0.7418, 0.3731, 0.7064], ["O", 0.9172, 0.3559, 0.538], ["Al", 0.2785, 0.1174, 0.3344], ["O", 0.6329, 0.1076, 0.5516], ["Al", 0.6094, 0.871, 0.4358], ["Al", 0.9497, 0.4627, 0.5928], ["O", 0.7203, 0.1193, 0.7017], ["O", 0.0617, 0.0029, 0.2265], ["Al", 0.2162, 0.5898, 0.2966], ["Al", 0.3636, 0.5643, 0.3698], ["O", 0.4404, 0.959, 0.3752], ["O", 0.1568, 0.8041, 0.6443], ["O", 0.2007, 0.565, 0.3679], ["Al", 0.5959, 0.4724, 0.4958], ["O", 0.4012, 0.3506, 0.5135], ["O", 0.3393, 0.5243, 0.3017], ["O", 0.6685, 0.8599, 0.5682], ["O", 0.4901, 0.398, 0.2516], ["O", 0.2637, 0.284, 0.709], ["O", 0.944, 0.7507, 0.7114], ["Al", 0.049, 0.4227, 0.4918], ["Al", 0.3345, 0.4345, 0.5533], ["O", 0.0971, 0.6027, 0.4732], ["O", 0.2086, 0.4194, 0.5036], ["O", 0.347, 0.7749, 0.3053], ["Al", 0.7481, 0.692, 0.6918], ["O", 0.7615, 0.3748, 0.6066], ["Al", 0.8089, 0.9128, 0.6115], ["O", 0.8137, 0.553, 0.7876], ["Al", 0.8048, 0.0629, 0.3064], ["Al", 0.8458, 0.8406, 0.3228], ["O", 0.9922, 0.2374, 0.7288], ["O", 0.2777, 0.4098, 0.8793], ["O", 0.1733, 0.0844, 0.8802], ["O", 0.7154, 0.0422, 0.4128], ["Al", 0.3416, 0.4196, 0.4616], ["Al", 0.0727, 0.876, 0.4065], ["O", 0.9109, 0.5318, 0.3737], ["Al", 0.2796, 0.8607, 0.3449], ["O", 0.3345, 0.6169, 0.6681], ["Al", 0.3773, 0.5063, 0.8233], ["O", 0.2344, 0.6165, 0.2243], ["O", 0.8786, 0.2344, 0.3402], ["Al", 0.883, 0.1709, 0.7854], ["O", 0.0429, 0.8378, 0.8134], ["Al", 0.0618, 0.7175, 0.509], ["O", 0.204, 0.0428, 0.3923], ["O", 0.765, 0.3782, 0.2747], ["O", 0.5126, 0.8333, 0.4939], ["Al", 0.6478, 0.219, 0.7441], ["Al", 0.1153, 0.9156, 0.6028], ["O", 0.1994, 0.0844, 0.6198], ["O", 0.2725, 0.0543, 0.7468], ["Al", 0.8779, 0.5587, 0.3078], ["O", 0.4721, 0.7028, 0.8419], ["O", 0.674, 0.7858, 0.6572], ["O", 0.5134, 0.7828, 0.7448], ["O", 0.3186, 0.9444, 0.8385], ["O", 0.2512, 0.3658, 0.6116], ["Al", 0.8987, 0.3281, 0.2829], ["O", 0.6293, 0.0479, 0.3091], ["O", 0.2655, 0.7909, 0.7391], ["O", 0.154, 0.5797, 0.5906], ["O", 0.4727, 0.2053, 0.3262], ["O", 0.9909, 0.794, 0.4677], ["Al", 0.1795, 0.2267, 0.854], ["O", 0.4981, 0.5757, 0.4745], ["Al", 0.5934, 0.3638, 0.2903], ["O", 0.5005, 0.7456, 0.3851], ["O", 0.9475, 0.0236, 0.3117], ["O", 0.5538, 0.5621, 0.8077], ["O", 0.2227, 0.2162, 0.3005], ["O", 0.8108, 0.2881, 0.7847], ["Al", 0.5646, 0.1255, 0.3546], ["Al", 0.5027, 0.7222, 0.6237], ["Al", 0.1641, 0.3174, 0.7564], ["O", 0.1399, 0.7651, 0.3872], ["Al", 0.0963, 0.7334, 0.705], ["Al", 0.6154, 0.7528, 0.7927], ["O", 0.685, 0.2691, 0.3936], ["O", 0.972, 0.3619, 0.4328], ["Al", 0.593, 0.7186, 0.5171], ["Al", 0.5598, 0.9347, 0.5495], ["Al", 0.3267, 0.6661, 0.7321], ["O", 0.6144, 0.5252, 0.7108], ["Al", 0.659, 0.4141, 0.6544], ["O", 0.0453, 0.2283, 0.8177], ["O", 0.1108, 0.7986, 0.9125], ["O", 0.1195, 0.7651, 0.2169], ["O", 0.7241, 0.8198, 0.4649], ["O", 0.7624, 0.7691, 0.7605], ["Al", 0.0586, 0.1391, 0.26], ["O", 0.6924, 0.8603, 0.3124], ["Al", 0.8795, 0.4568, 0.7517], ["Al", 0.72, 0.2845, 0.5461], ["O", 0.7607, 0.5977, 0.6373], ["Al", 0.8245, 0.224, 0.4032], ["O", 0.9207, 0.741, 0.2896], ["Al", 0.3315, 0.3784, 0.2692], ["O", 0.66, 0.3605, 0.5051], ["Al", 0.301, 0.2481, 0.6447], ["Al", 0.6252, 0.9692, 0.7402], ["O", 0.927, 0.8476, 0.5934], ["Al", 0.8122, 0.7364, 0.4439], ["O", 0.4788, 0.3019, 0.6475], ["O", 0.0268, 0.5139, 0.2872], ["Al", 0.8937, 0.202, 0.671], ["Al", 0.0714, 0.5741, 0.4042], ["O", 0.7099, 0.5514, 0.4383], ["O", 0.2208, 0.9481, 0.3022], ["O", 0.8935, 0.0769, 0.6338], ["O", 0.5208, 0.0408, 0.7612], ["Al", 0.7324, 0.4503, 0.3928], ["O", 0.9105, 0.1863, 0.2527], ["O", 0.9463, 0.6134, 0.5586], ["O", 0.7002, 0.6326, 0.5332], ["O", 0.4588, 0.6068, 0.5723], ["Al", 0.358, 0.2318, 0.7513], ["O", 0.2687, 0.5115, 0.7711], ["Al", 0.529, 0.8644, 0.3317], ["Al", 0.1477, 0.92, 0.8644], ["Al", 0.6308, 0.4813, 0.7715], ["O", 0.1846, 0.3155, 0.2261], ["Al", 0.3377, 0.9557, 0.7703], ["O", 0.7415, 0.9912, 0.79], ["O", 0.8939, 0.8161, 0.3849], ["O", 0.3014, 0.3092, 0.8017], ["Al", 0.2482, 0.766, 0.5965], ["H", 0.1574, 0.3655, 0.2031], ["H", 0.1906, 0.6809, 0.2188], ["H", 0.0452, 0.7101, 0.1931], ["H", 0.3318, 0.6726, 0.2144], ["H", 0.4305, 0.7584, 0.8517], ["H", 0.4016, 0.006, 0.8576], ["H", 0.0509, 0.7024, 0.9026], ["H", 0.2685, 0.4467, 0.9113]]}, "definitions": "The barrier for holes is the channel's valence edge less the insulator's, and that for electrons is the insulator's conduction edge less the channel's. By our own rule, the glass's valence edge passes over one filled level for every 20 anions, which in oxides usually puts it 0.2 to 0.7 eV under the highest, and with nitrogen can put it further. Its conduction edge passes over up to as many empty levels that are spread over fewer than ten atoms.", "run_times": ["r²SCAN and HSE06 on the channel in our DFT code, 2 runs (3 to 12 atoms): 22 to 28 s each on 16 vCPUs (AMD EPYC, Intel Xeon).", "melt, quench and vibrations of the glass with PET-MAD, 6 runs (125 atoms): 1,840 to 2,189 s each on 4 vCPUs (Intel Xeon).", "r²SCAN relaxation of the glass in our DFT code, 6 runs (125 atoms): 111 to 282 s each on 16 vCPUs (AMD EPYC, Intel Xeon).", "levels of the glass in our DFT code, once with HSE06 and twice with dielectric-dependent PBE0, 6 runs (125 atoms): 141 to 354 s each on 16 vCPUs (AMD EPYC, Intel Xeon).", "melt and quench of the film with PET-MAD, 16 runs (147 atoms): 1,291 to 2,036 s each on 4 vCPUs (AMD EPYC, Intel Xeon).", "relaxation of the sheet on the film with PET-MAD and D3, 16 runs (183 atoms): 324 to 704 s each on 4 vCPUs (AMD EPYC, Intel Xeon).", "r²SCAN+rVV10 relaxation of the stack in our DFT code, 16 runs (183 atoms): 49 to 103 s each on 16 vCPUs (AMD EPYC, Intel Xeon)."]}